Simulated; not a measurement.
{"material": "amorphous SiO₂/largely crystalline HfO₂ with an oxide layer of 75% Po and 25% Ta", "family": "dipole layers between amorphous silica and largely crystalline hafnia", "design": {"dopant": "Po", "codopant": "Ta", "share": 25}, "added_cations_1e14_per_cm2": {"Po": 5.44, "Ta": 1.81}, "method": "Learned potentials made this structure. NEP89 quenched the two films, and PET-MAD relaxed them, and then, with every mass set to 25 u, melted the middle of the stack at 5000 K, held it at 3200 K for 4.5 ps, cooled it to 1400 K in 9 ps and then to 100 K, and relaxed it. r²SCAN at 500 eV (PAW, Γ point, dipole correction) then relaxed it for up to 12 steps, towards 0.12 eV/Å. Atoms tagged 0 stayed where the potentials put them, and those tagged 2 moved as one body. The undoped stacks' and crystalline oxides' values were calculated beforehand in the DFT code, with the same PAW files. A threshold shift is the vacuum step of a blank, which is the same stack with a layer of HfO₂, less this stack's.", "check_against_measurements": "This method missed its check: for six elements, differences between mean shifts were 0.32 V off, where 0.25 was allowed and predicting no change gives 0.44. That supports a large change's direction, and not its size. The other quantities are unchecked. No measured shift was compared for Po.", "limits": "There is no silicon channel, gate metal or fixed charge, and the layer was put at the interface by hand. The potentials have no explicit long-range electrostatics. PET-MAD's energies favour large dipoles more than r²SCAN's do, so it probably exaggerates differences between layers. The slab's free faces can set its gap. The melt's height is fixed by an assumed volume for each oxide, which the added thickness mostly repeats.", "note": "This is one small glass. Its step scatters from glass to glass by 0.6 to 1.2 V, depending on the layer, so only the mean of many is a prediction. A state's shares are as the DFT code divides it among the atoms, and another division would give other shares.", "zero_of_the_shifts": "The blank only adds HfO₂ to HfO₂, which should shift nothing, yet its vacuum step lies 0.26 ± 0.05 V from that of the stack with no layer, for an unknown cause. So the zero of these shifts is unsure by about that much, and those from the blank were mostly more negative than the measured ones.", "threshold_shift_of_all_cells_V": {"mean": -0.857, "standard_error": 0.063, "cells": 126, "mean_from_the_stack_with_no_layer": -0.587}, "r2SCAN": {"vacuum_step_hafnia_less_silica_eV": -1.281, "slab_gap_eV": 3.171, "highest_filled_state_shares": {"O": 0.95, "Si": 0.0, "Hf": 0.05, "Po": 0.0, "Ta": 0.0}, "lowest_empty_state_shares": {"O": 0.48, "Si": 0.01, "Hf": 0.02, "Po": 0.48, "Ta": 0.01}, "threshold_shift_V": -0.722, "largest_force_left_eV_per_angstrom": 0.867, "dopants": {"Po": {"effective_coordination_number": 4.04, "oxygen_bond_angstrom": 2.112, "share_of_its_oxygens_on_Si": 0.62, "share_of_its_oxygens_on_Hf": 0.38}, "Ta": {"effective_coordination_number": 5.71, "oxygen_bond_angstrom": 1.988, "share_of_its_oxygens_on_Si": 0.08, "share_of_its_oxygens_on_Hf": 0.83}}, "Si_O_Si_bridges": 38, "oxygens_on_one_Si": 20, "O_O_bonds": 0}, "structure_from_the_learned_potentials": {"cell_angstrom": [10.5, 10.5, 30.0], "elements": "O O Si O Si Si Si O O O O Si O O O O O O O Si O Si O Si O Si Si O O Si O Si O O O O O Si O O Si O Si Si O O Si O O O O Si Si O O O Si O Si O O O O O O O O Si O Si Si O Hf O O Hf O Hf O O Hf O Hf O O O O O Hf Hf O O Hf O O O O Hf O O Hf O O O O O O O Hf Hf O O O O Hf O Hf O Hf Hf O O Hf Hf Hf O O Hf O O Hf O Hf O O O O Hf O Hf O O O O O Po O Po O Ta O Po O Po O O Po O O O O O O O O O Po Ta O", "tags": "0111000110110110100101010110110110111100010001011111101100011000100111012211111112222121122112112121121111221221212222211222112122222111221121211111111111111111111111111", "positions_angstrom": [[1.367, 3.552, 9.052], [1.491, 4.715, 11.268], [6.975, 4.77, 9.587], [5.028, 3.926, 15.152], [2.68, 0.043, 7.257], [1.785, 3.06, 7.556], [7.221, 2.867, 5.941], [5.786, 9.571, 13.892], [8.895, 8.947, 10.926], [1.906, 1.447, 7.489], [6.455, 9.877, 11.416], [5.724, 0.119, 12.655], [5.672, 4.278, 8.644], [4.39, 4.555, 17.576], [6.429, 4.027, 12.796], [3.459, 10.0, 8.603], [0.171, 10.128, 14.633], [0.466, 3.497, 6.631], [2.461, 7.602, 8.582], [1.317, 9.976, 13.495], [6.526, 1.433, 5.54], [4.783, 5.25, 16.15], [8.234, 2.994, 7.293], [7.778, 10.039, 10.5], [9.153, 5.465, 6.563], [6.426, 5.65, 12.478], [5.243, 0.544, 16.314], [6.089, 9.77, 6.774], [8.362, 1.016, 10.691], [3.05, 1.642, 12.357], [8.081, 5.749, 8.881], [0.001, 8.716, 10.829], [1.865, 0.971, 13.205], [5.876, 3.805, 6.154], [6.67, 1.37, 13.056], [0.327, 7.124, 10.987], [6.457, 5.67, 10.844], [1.288, 3.282, 10.596], [10.291, 7.312, 7.876], [7.688, 7.738, 7.351], [4.943, 3.433, 7.464], [5.037, 9.509, 16.841], [8.811, 6.591, 7.684], [9.366, 3.856, 6.411], [3.839, 0.305, 6.109], [3.701, 8.315, 10.736], [5.399, 0.698, 6.506], [2.463, 2.238, 10.991], [0.059, 5.596, 13.237], [4.73, 1.505, 17.53], [1.156, 10.176, 17.21], [0.999, 6.052, 12.007], [8.772, 2.522, 11.059], [5.242, 8.067, 8.564], [7.8, 3.514, 10.239], [3.59, 2.902, 13.226], [3.756, 8.474, 9.135], [8.5, 3.417, 5.021], [6.584, 8.789, 7.941], [4.26, 0.571, 12.134], [2.303, 6.653, 12.774], [1.533, 9.385, 6.96], [3.312, 3.668, 7.254], [7.314, 9.8, 8.99], [4.492, 1.25, 15.021], [0.505, 9.265, 9.353], [5.182, 1.82, 7.696], [10.451, 0.046, 16.216], [6.849, 0.699, 15.923], [3.916, 2.764, 14.79], [1.046, 8.33, 8.139], [0.664, 9.477, 12.09], [8.32, 9.667, 23.444], [4.822, 0.603, 24.972], [1.368, 6.868, 21.126], [1.161, 0.321, 19.226], [1.326, 9.456, 21.162], [3.125, 2.864, 17.761], [1.101, 4.756, 17.38], [4.851, 4.1, 21.287], [9.981, 2.699, 20.889], [10.067, 5.535, 23.163], [1.315, 4.416, 23.448], [3.07, 0.279, 23.16], [3.068, 5.526, 23.154], [1.247, 4.154, 21.322], [10.07, 0.284, 23.152], [8.492, 3.88, 17.416], [1.128, 5.446, 19.632], [6.569, 7.002, 24.545], [1.317, 0.601, 24.973], [7.333, 7.978, 15.668], [4.778, 0.232, 19.632], [1.315, 3.043, 24.923], [1.25, 2.189, 18.051], [10.146, 3.935, 19.249], [4.814, 3.045, 24.927], [8.245, 5.072, 19.109], [3.067, 3.001, 22.966], [7.219, 9.259, 18.83], [6.58, 2.674, 20.901], [8.316, 5.855, 24.979], [3.081, 9.424, 19.02], [1.211, 1.619, 20.924], [3.102, 1.402, 19.35], [10.041, 9.388, 19.316], [10.068, 8.258, 22.966], [6.568, 8.256, 22.962], [4.953, 5.318, 19.552], [10.069, 7.005, 24.551], [4.819, 5.853, 24.968], [2.947, 4.114, 19.442], [10.07, 3.008, 22.965], [8.332, 1.49, 21.24], [3.07, 7.0, 24.541], [3.069, 8.252, 22.958], [10.07, 1.751, 24.546], [6.57, 0.284, 23.155], [6.57, 1.749, 24.55], [2.972, 2.753, 20.962], [8.5, 9.349, 21.308], [8.32, 0.602, 24.972], [1.319, 9.666, 23.444], [3.069, 1.75, 24.551], [10.222, 8.098, 20.867], [4.776, 1.635, 21.088], [8.318, 8.297, 24.918], [3.031, 8.103, 20.771], [4.818, 8.294, 24.916], [8.321, 3.043, 24.92], [4.818, 4.412, 23.448], [6.57, 5.531, 23.156], [8.319, 4.418, 23.45], [4.583, 9.487, 21.169], [6.217, 5.938, 16.332], [8.324, 4.114, 21.188], [1.321, 8.295, 24.917], [4.82, 9.666, 23.444], [9.067, 9.737, 16.53], [6.666, 7.704, 17.779], [1.321, 5.854, 24.974], [10.171, 4.035, 15.385], [6.564, 3.004, 22.969], [3.625, 6.32, 15.747], [4.706, 7.268, 18.185], [8.308, 6.05, 15.474], [9.743, 6.388, 19.859], [7.865, 9.733, 14.825], [2.686, 3.034, 15.781], [8.353, 10.49, 19.803], [8.86, 2.786, 12.69], [3.899, 7.895, 12.774], [8.375, 6.541, 17.544], [3.111, 8.119, 17.256], [2.475, 9.019, 14.045], [6.7, 6.417, 19.392], [1.118, 5.456, 15.094], [10.018, 1.614, 16.214], [7.592, 6.382, 13.309], [9.715, 1.296, 19.205], [4.943, 6.112, 12.928], [10.335, 2.642, 10.775], [6.666, 1.04, 19.528], [4.194, 6.586, 20.797], [10.269, 6.92, 15.576], [2.153, 7.03, 18.762], [7.445, 2.921, 14.083], [10.269, 3.259, 17.216], [6.512, 3.891, 19.32]]}, "structure_after_r2SCAN": {"cell_angstrom": [10.5, 10.5, 30.0], "elements": "O O Si O Si Si Si O O O O Si O O O O O O O Si O Si O Si O Si Si O O Si O Si O O O O O Si O O Si O Si Si O O Si O O O O Si Si O O O Si O Si O O O O O O O O Si O Si Si O Hf O O Hf O Hf O O Hf O Hf O O O O O Hf Hf O O Hf O O O O Hf O O Hf O O O O O O O Hf Hf O O O O Hf O Hf O Hf Hf O O Hf Hf Hf O O Hf O O Hf O Hf O O O O Hf O Hf O O O O O Po O Po O Ta O Po O Po O O Po O O O O O O O O O Po Ta O", "tags": "0111000110110110100101010110110110111100010001011111101100011000100111012211111112222121122112112121121111221221212222211222112122222111221121211111111111111111111111111", "positions_angstrom": [[1.367, 3.552, 9.052], [1.039, 4.635, 11.352], [6.968, 4.76, 9.552], [4.546, 4.014, 15.308], [2.68, 0.043, 7.257], [1.785, 3.06, 7.556], [7.221, 2.867, 5.941], [5.372, 9.502, 13.791], [8.808, 8.949, 10.914], [1.906, 1.447, 7.489], [6.341, 9.845, 11.434], [5.607, 0.138, 12.652], [5.672, 4.278, 8.644], [3.755, 4.548, 17.721], [5.778, 3.566, 12.464], [3.459, 10.0, 8.603], [-0.006, 10.283, 14.669], [0.466, 3.497, 6.631], [2.461, 7.602, 8.582], [1.135, 9.953, 13.548], [6.526, 1.433, 5.54], [4.212, 5.287, 16.322], [8.234, 2.994, 7.293], [7.664, 10.022, 10.529], [9.153, 5.465, 6.563], [6.01, 5.222, 12.383], [4.681, 0.514, 16.505], [6.089, 9.77, 6.774], [8.176, 1.009, 10.761], [2.929, 1.707, 12.393], [8.081, 5.749, 8.881], [-0.092, 8.722, 10.804], [1.798, 0.868, 13.154], [5.876, 3.805, 6.154], [6.682, 1.139, 13.377], [0.177, 7.118, 10.9], [6.391, 5.579, 10.842], [1.127, 3.242, 10.576], [10.291, 7.312, 7.876], [7.688, 7.738, 7.351], [4.943, 3.433, 7.464], [4.379, 9.462, 16.925], [8.811, 6.591, 7.684], [9.366, 3.856, 6.411], [3.839, 0.305, 6.109], [3.698, 8.384, 10.753], [5.399, 0.698, 6.506], [2.353, 2.304, 11.03], [-0.303, 5.861, 13.249], [4.038, 1.436, 17.698], [0.668, 10.305, 17.354], [0.727, 6.07, 12.008], [8.679, 2.496, 10.999], [5.242, 8.067, 8.564], [7.782, 3.488, 10.124], [3.212, 2.966, 13.373], [3.756, 8.474, 9.135], [8.5, 3.417, 5.021], [6.584, 8.789, 7.941], [4.256, 0.826, 12.093], [2.108, 6.574, 12.678], [1.533, 9.385, 6.96], [3.312, 3.668, 7.254], [7.314, 9.8, 8.99], [4.163, 1.288, 15.148], [0.505, 9.265, 9.353], [5.182, 1.82, 7.696], [10.062, 0.129, 16.218], [6.325, 0.538, 16.309], [3.53, 2.78, 14.932], [1.046, 8.33, 8.139], [0.528, 9.42, 12.123], [7.603, 9.834, 23.619], [4.105, 0.769, 25.146], [0.68, 7.072, 21.23], [0.447, 0.423, 19.381], [0.621, 9.62, 21.33], [2.41, 2.922, 17.879], [0.652, 4.493, 17.286], [4.156, 4.256, 21.421], [9.28, 2.866, 21.041], [9.35, 5.702, 23.337], [0.598, 4.582, 23.623], [2.353, 0.446, 23.334], [2.351, 5.693, 23.328], [0.537, 4.304, 21.505], [9.353, 0.451, 23.326], [7.938, 4.327, 17.445], [0.468, 5.61, 19.862], [5.852, 7.169, 24.719], [0.6, 0.768, 25.147], [6.717, 8.068, 15.867], [4.085, 0.368, 19.796], [0.598, 3.21, 25.097], [0.547, 2.226, 18.224], [9.486, 4.092, 19.336], [4.097, 3.211, 25.101], [7.545, 5.282, 19.366], [2.35, 3.167, 23.141], [6.464, 9.427, 18.967], [5.865, 2.828, 21.078], [7.6, 6.021, 25.153], [2.409, 9.425, 19.192], [0.485, 1.773, 21.043], [2.402, 1.499, 19.519], [9.332, 9.536, 19.471], [9.351, 8.424, 23.14], [5.851, 8.423, 23.136], [4.246, 5.429, 19.654], [9.352, 7.172, 24.725], [4.102, 6.02, 25.142], [2.21, 4.21, 19.576], [9.353, 3.175, 23.139], [7.644, 1.651, 21.386], [2.353, 7.166, 24.716], [2.352, 8.419, 23.132], [9.353, 1.918, 24.721], [5.853, 0.45, 23.329], [5.853, 1.916, 24.724], [2.272, 2.885, 21.126], [7.777, 9.517, 21.456], [7.603, 0.768, 25.147], [0.602, 9.833, 23.618], [2.352, 1.916, 24.725], [9.502, 8.269, 21.052], [4.065, 1.781, 21.25], [7.601, 8.463, 25.092], [2.367, 8.31, 21.037], [4.101, 8.461, 25.09], [7.604, 3.21, 25.095], [4.101, 4.578, 23.622], [5.853, 5.698, 23.331], [7.602, 4.585, 23.624], [3.919, 9.636, 21.365], [5.632, 5.999, 16.61], [7.642, 4.285, 21.345], [0.604, 8.462, 25.091], [4.103, 9.832, 23.618], [8.755, 9.72, 16.51], [5.886, 7.881, 17.875], [0.604, 6.02, 25.148], [9.444, 4.12, 15.42], [5.847, 3.171, 23.144], [3.019, 6.302, 15.872], [3.968, 7.285, 18.298], [7.883, 6.086, 16.02], [9.03, 6.504, 20.164], [7.3, 9.784, 15.046], [2.234, 2.92, 15.869], [7.627, 10.652, 19.949], [8.696, 2.921, 12.58], [3.663, 7.864, 12.769], [7.778, 6.86, 17.88], [2.381, 8.131, 17.4], [2.218, 8.922, 14.114], [5.97, 6.572, 19.553], [0.612, 5.362, 15.08], [9.5, 1.68, 16.264], [7.196, 5.303, 13.541], [8.979, 1.458, 19.305], [4.747, 6.078, 12.844], [10.232, 2.466, 10.65], [5.945, 1.201, 19.717], [3.301, 6.663, 20.812], [9.95, 6.811, 15.929], [1.268, 6.966, 18.605], [7.211, 3.151, 13.868], [9.659, 3.313, 17.318], [5.877, 4.023, 19.47]]}, "run_times": ["melt and quench of 2 cells with the learned potential PET-MAD, 64 runs (169 atoms): 2,143 to 4,948 s each on 4 vCPUs (AMD EPYC, Intel Xeon).", "r²SCAN relaxation, 128 runs (169 atoms): 543 to 2,041 s each on 16 vCPUs (AMD EPYC, Intel Xeon).", "HSE06 single point, 4 runs (169 atoms): 779 to 1,603 s each on 16 vCPUs (AMD EPYC)."]}